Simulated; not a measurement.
{"title": "The residual resistivity of RhAl (CsCl type) with vacancies on sites of Al, 2.8 for each 100 of all its sites, which is 6% of its Al sites", "composition, at.%": {"Rh": 51.5, "Al": 48.5}, "the perfect crystal": "RhAl (CsCl type), Pm-3m (221)", "series": ["The residual resistivity of RhAl (CsCl type) with vacancies on sites of Al", "The residual resistivity of RhAl (CsCl type) with defects, about 3 for each 100 of all the crystal's sites", "The residual resistivity of aluminides with vacancies on sites of Al, about 3 for each 100 of all the crystal's sites"], "method": "The Kubo–Greenwood formula, summed by our own script on the levels and velocities of plane-wave PAW DFT in VASP 6.6.1, in r²SCAN, PBEsol and LDA, all on structures that PBEsol relaxed at 400 eV on 2×2×2 k-points. Each method has one self-consistent run on each cell, on 8 other inequivalent k-points, at 400 eV, with a Gaussian smearing of 0.1 eV and the PBE PAW datasets Al and Rh. The runs have no spin, and no moments were tried. A periodic cell conducts perfectly by itself, so each one's conductivity, as a mean over directions, was summed with an added scattering rate η of 0.1 to 0.5 eV (a Lorentzian's half width), and fitted to 1/(ρ + aη) + cη. The result is the cells' mean ρ, and the extrapolation is our own. The atoms are at rest, so it leaves out phonons, as well as grain boundaries, surfaces, spin–orbit coupling and localisation beyond the cell.", "structures found by": "Three supercells of different shapes each had 106 Rh and 106 Al sites. In each, 6 random Al atoms were taken out. Each cell was shaken and relaxed on the learned potential PET-MAD, and PBEsol then relaxed its atoms and its cell. The disorder is frozen in, and wasn't annealed. We didn't calculate whether the crystal would hold so much, or would hold it in this form, so a real film may instead have other defects, clusters or a second phase.", "our tests": "We compared about 680 of our results with about 3 defects for each 100 sites, in PBEsol, with the dilute limit by another method and program, which they needn't match exactly. In hosts with ample carriers, about 530 defects with no spin gave a median of 0.99 times that limit, with four fifths between 0.78 and 1.22 times, and all between 0.3 and 2.5. Another 70 weak scatterers, whose limit is under 5 µΩ·cm, gave 0.8 to 2.3 times, and 34 that were run with spin 0.2 to 1.9. In semimetals and other hosts with few carriers, 46 gave 0.1 to 3.3 times. That leaves out the cases that we call unresolved and ten whose guests lay in another place, and no larger amount was compared. The functionals share these errors, so their spread is no bound on them.", "lab check": "This method narrowly passed its lab check on crystals. r²SCAN (or PBEsol, for three with moments) was off by a factor of 1.32 on average, where our limit for passing is 1.35, against the measured residual resistivities of 21 crystals with 2 to 26% of vacancies or solutes. It gave 0.6 to 1.3 times the measured value, but 3.5 times for one nitride whose perfect crystal is unstable. It put in the right order all ten pairs that differ only in amount, and whose measured values differ by over 20%. None had interstitials or exchanged atoms, and none was of NiAl, TiN, Ru, Mo, Rh or Ir.", "doubts": ["Some of these results are doubtful; see the notes after them."], "results": {"r²SCAN": {"the residual resistivity, in µΩ·cm": 11.6, "the same from each cell alone, µΩ·cm": [10.8, 12.2, 12.0], "the same from η of 0.2 to 0.6 eV, µΩ·cm": 17.7, "the same for the perfect crystal, which should give zero, µΩ·cm": 0.7, "states at the Fermi level, per eV and atom": 0.15, "the perfect crystal's states there": 0.23}, "PBEsol": {"the residual resistivity, in µΩ·cm": 11.7, "the same from each cell alone, µΩ·cm": [11.2, 11.7, 12.1], "the same from η of 0.2 to 0.6 eV, µΩ·cm": 17.6, "the same for the perfect crystal, which should give zero, µΩ·cm": 0.7, "states at the Fermi level, per eV and atom": 0.15, "the perfect crystal's states there": 0.25}, "LDA": {"the residual resistivity, in µΩ·cm": 11.4, "the same from each cell alone, µΩ·cm": [11.0, 11.3, 12.0], "the same from η of 0.2 to 0.6 eV, µΩ·cm": 17.3, "the same for the perfect crystal, which should give zero, µΩ·cm": 0.7, "states at the Fermi level, per eV and atom": 0.15, "the perfect crystal's states there": 0.25}}, "the methods' range, as % of their mean": 3, "the resistivity over the number of defects for each 100 of all the sites, µΩ·cm": {"r²SCAN": 4.1, "PBEsol": 4.1, "LDA": 4.0}, "the relaxed cells, in PBEsol": {"density, g/cm³": 8.22, "the perfect crystal's density, g/cm³": 8.22, "swelling over the perfect crystal with as many sites, % by volume (unsure by 0.5 points or more)": -1.1, "the largest principal strain of any cell against the perfect crystal, at equal volumes, % (unsure by up to 2 points)": 0.1, "rms move of the atoms from their sites, Å": 0.03, "shortest and typical distance from an atom of the first element to the nearest of the second, Å": {"Al–Al": [2.89, 2.93], "Al–Rh": [2.49, 2.53], "Rh–Rh": [2.9, 2.95]}}, "the first cell": {"vectors, Å": [[0.003, -11.852, 5.922], [2.955, -5.919, -11.83], [14.793, 2.959, 2.962]], "atoms, Å": [["Al", 4.49, -10.27, -7.34], ["Al", 4.45, -16.32, -4.41], ["Al", 4.46, -13.33, -4.42], ["Al", 4.45, -13.33, -1.48], ["Al", 4.52, -10.34, -4.45], ["Al", 4.48, -10.34, -1.52], ["Al", 4.46, -10.36, 1.49], ["Al", 4.5, -10.39, 4.44], ["Al", 4.49, -7.4, -4.5], ["Al", 4.46, -7.41, -1.53], ["Al", 4.46, -7.42, 1.5], ["Al", 4.46, -7.42, 4.47], ["Al", 4.45, -4.53, -7.36], ["Al", 4.4, -4.46, -4.46], ["Al", 4.45, -4.46, -1.51], ["Al", 4.43, -4.42, 1.51], ["Al", 7.39, -10.34, -7.3], ["Al", 4.46, -13.33, 1.48], ["Al", 4.44, -1.49, -1.5], ["Al", 4.47, -1.45, 1.49], ["Al", 7.41, -16.32, -4.4], ["Al", 7.43, -13.34, -4.42], ["Al", 7.41, -13.34, -1.49], ["Al", 7.39, -10.35, -1.55], ["Al", 7.39, -10.37, 1.53], ["Al", 7.36, -7.4, -7.32], ["Al", 7.39, -7.41, -1.55], ["Al", 7.39, -7.41, 1.51], ["Al", 7.37, -7.45, 4.48], ["Al", 10.33, -13.35, -4.42], ["Al", 7.44, -4.47, -7.37], ["Al", 7.38, -4.52, -4.47], ["Al", 7.38, -4.46, -1.49], ["Al", 7.38, -4.44, 1.49], ["Al", 10.31, -10.34, -7.34], ["Al", 7.41, -13.34, 1.47], ["Al", 7.39, -1.43, -1.49], ["Al", 7.38, -1.46, 1.49], ["Al", 10.32, -7.37, -7.35], ["Al", 10.34, -4.45, -10.34], ["Al", 10.33, -13.37, -1.48], ["Al", 10.28, -10.36, -4.43], ["Al", 10.31, -10.34, -1.51], ["Al", 10.33, -10.37, 1.5], ["Al", 10.29, -10.37, 4.45], ["Al", 10.28, -7.39, -4.44], ["Al", 10.31, -7.42, -1.51], ["Al", 10.32, -7.42, 1.51], ["Al", 10.33, -7.42, 4.46], ["Al", 13.27, -13.37, -4.42], ["Al", 10.33, -4.45, -4.49], ["Al", 10.32, -4.46, -1.49], ["Al", 10.34, -4.44, 1.49], ["Al", 10.35, -4.44, 4.45], ["Al", 10.32, -1.47, -4.44], ["Al", 10.32, -1.47, -1.48], ["Al", 10.31, -1.44, 1.49], ["Al", 13.3, -7.38, -7.38], ["Al", 10.32, 1.47, 1.49], ["Al", 13.29, -13.35, -1.47], ["Al", 13.31, -10.37, -4.43], ["Al", 13.31, -10.37, -1.47], ["Al", 13.33, -10.39, 1.5], ["Al", 13.33, -10.39, 4.44], ["Al", 13.29, -7.38, -4.44], ["Al", 13.3, -7.4, -1.48], ["Al", 13.31, -7.41, 1.48], ["Al", 13.32, -7.41, 4.44], ["Al", 13.32, -7.42, 7.4], ["Al", 13.25, -4.44, -7.38], ["Al", 13.3, -4.42, -4.43], ["Al", 13.31, -4.43, -1.48], ["Al", 13.32, -4.42, 1.47], ["Al", 13.32, -4.43, 4.45], ["Al", 16.28, -10.36, -4.42], ["Al", 13.29, -1.5, -4.44], ["Al", 13.36, -1.49, -1.48], ["Al", 13.32, -1.48, 1.47], ["Al", 13.34, -1.46, 4.47], ["Al", 13.33, 1.46, 1.46], ["Al", 16.29, -4.45, -7.38], ["Al", 16.29, -13.36, -1.45], ["Al", 16.28, -10.37, -1.47], ["Al", 16.29, -10.38, 1.49], ["Al", 1.5, -13.39, 1.47], ["Al", 16.3, -7.38, -4.42], ["Al", 16.3, -7.38, -1.49], ["Al", 1.49, -10.36, -1.49], ["Al", 1.49, -10.36, 1.47], ["Al", 1.49, -10.38, 4.44], ["Al", 16.33, -4.43, -4.41], ["Al", 16.28, -4.38, -1.49], ["Al", 1.49, -7.39, -1.5], ["Al", 1.5, -7.4, 1.49], ["Al", 4.47, -13.31, -7.36], ["Al", 16.29, -1.5, -4.37], ["Al", 1.5, -4.45, -1.54], ["Al", 1.5, -4.43, 1.5], ["Al", 1.49, -1.5, -1.5], ["Al", 4.46, -7.41, -10.29], ["Rh", 2.98, -11.84, -8.85], ["Rh", 0.01, -0.02, -0.02], ["Rh", 2.96, -14.82, -5.91], ["Rh", 2.96, -14.81, -2.96], ["Rh", 2.97, -11.85, -5.91], ["Rh", 2.96, -11.84, -2.96], ["Rh", 2.97, -11.83, -0.01], ["Rh", 2.95, -11.84, 2.95], ["Rh", 2.97, -8.88, -8.86], ["Rh", 2.95, -8.88, -5.9], ["Rh", 2.94, -8.89, -2.96], ["Rh", 2.97, -8.88, 0.0], ["Rh", 2.96, -8.89, 2.97], ["Rh", 2.96, -5.92, -8.88], ["Rh", 2.95, -5.92, -5.9], ["Rh", 2.96, -5.93, -2.96], ["Rh", 2.97, -5.92, 0.01], ["Rh", 2.97, -5.93, 2.98], ["Rh", 2.97, -2.95, -5.93], ["Rh", 2.97, -2.96, -2.97], ["Rh", 2.97, -2.97, -0.01], ["Rh", 2.95, -0.02, -0.02], ["Rh", 5.92, -14.84, -5.9], ["Rh", 5.91, -14.83, -2.94], ["Rh", 5.93, -11.87, -5.9], ["Rh", 5.93, -11.87, -2.96], ["Rh", 5.93, -11.83, -0.01], ["Rh", 5.92, -11.85, 2.95], ["Rh", 5.94, -8.87, -8.87], ["Rh", 5.95, -8.87, -5.88], ["Rh", 5.93, -8.88, -2.98], ["Rh", 5.93, -8.88, 0.01], ["Rh", 5.92, -8.89, 2.97], ["Rh", 5.92, -8.92, 5.93], ["Rh", 5.92, -5.93, -8.87], ["Rh", 5.91, -5.93, -5.92], ["Rh", 5.92, -5.92, -2.97], ["Rh", 5.91, -5.93, 0.01], ["Rh", 5.91, -5.91, 2.98], ["Rh", 5.92, -2.95, -5.92], ["Rh", 5.93, -2.97, -2.97], ["Rh", 5.92, -2.98, -0.01], ["Rh", 5.92, -2.96, 2.96], ["Rh", 5.92, -0.01, -0.01], ["Rh", 8.87, -14.84, -2.94], ["Rh", 8.87, -11.86, -5.9], ["Rh", 8.88, -11.86, -2.96], ["Rh", 8.87, -11.82, -0.01], ["Rh", 8.87, -11.85, 2.96], ["Rh", 8.86, -8.88, -5.89], ["Rh", 8.86, -8.88, -2.97], ["Rh", 8.86, -8.88, 0.02], ["Rh", 8.87, -8.88, 2.98], ["Rh", 8.87, -8.9, 5.92], ["Rh", 8.89, -5.93, -8.85], ["Rh", 8.88, -5.92, -5.91], ["Rh", 8.87, -5.91, -2.95], ["Rh", 8.86, -5.93, 0.02], ["Rh", 8.86, -5.91, 2.99], ["Rh", 8.87, -2.95, -5.91], ["Rh", 8.86, -2.96, -2.95], ["Rh", 8.86, -2.97, 0.01], ["Rh", 8.87, -2.96, 2.98], ["Rh", 8.86, 0.0, 0.0], ["Rh", 11.82, -14.82, -2.94], ["Rh", 11.83, -11.84, -5.9], ["Rh", 11.83, -11.84, -2.95], ["Rh", 11.82, -11.83, 0.0], ["Rh", 11.83, -11.85, 2.97], ["Rh", 11.85, -8.88, -5.9], ["Rh", 11.85, -8.88, -2.96], ["Rh", 11.82, -8.88, 0.01], ["Rh", 11.84, -8.89, 2.97], ["Rh", 11.84, -8.9, 5.92], ["Rh", 11.82, -5.92, -8.85], ["Rh", 11.84, -5.92, -5.9], ["Rh", 11.82, -5.92, -2.94], ["Rh", 11.82, -5.93, 0.01], ["Rh", 11.83, -5.92, 2.97], ["Rh", 11.84, -5.93, 5.93], ["Rh", 11.82, -2.95, -5.9], ["Rh", 11.8, -2.96, -2.94], ["Rh", 11.81, -2.95, 0.01], ["Rh", 11.84, -2.95, 2.97], ["Rh", 11.82, 0.0, 0.0], ["Rh", 11.85, 0.0, 2.97], ["Rh", 14.8, -14.83, -2.95], ["Rh", 14.79, -11.86, -2.95], ["Rh", 14.79, -11.86, 0.0], ["Rh", 14.79, -11.85, 2.95], ["Rh", 14.81, -8.88, -5.9], ["Rh", 14.8, -8.89, -2.95], ["Rh", 14.79, -8.89, 0.0], ["Rh", 14.8, -8.88, 2.96], ["Rh", 14.8, -8.89, 5.91], ["Rh", 14.8, -5.91, -5.9], ["Rh", 14.78, -5.92, -2.95], ["Rh", 14.79, -5.93, 0.0], ["Rh", 14.8, -5.92, 2.96], ["Rh", 14.8, -5.93, 5.93], ["Rh", 14.79, -2.96, -5.92], ["Rh", 14.77, -2.96, -2.96], ["Rh", 14.78, -2.96, 0.0], ["Rh", 14.8, -2.95, 2.98], ["Rh", 14.8, -0.01, -0.01], ["Rh", 14.81, -0.01, 2.96]]}, "notes_on_the_results": {"doubts": ["In r²SCAN, PBEsol and LDA a higher range of η moves the value by over 20%."]}, "run_times": ["relaxations with the learned potential PET-MAD, and not DFT, 4 runs (206 to 212 atoms): 19 to 36 s each on 4 vCPUs (AMD EPYC, Intel Xeon).", "PBEsol relaxation, in VASP, 4 runs (206 to 212 atoms): 643 to 1,142 s each on 32 vCPUs (AMD EPYC).", "r²SCAN single point with optical matrix elements, in VASP, 6 runs (206 to 212 atoms): 1,139 to 3,325 s each on 32 vCPUs (AMD EPYC, Intel Xeon).", "PBEsol single point with optical matrix elements, in VASP, 6 runs (206 to 212 atoms): 793 to 2,042 s each on 32 vCPUs (AMD EPYC, Intel Xeon).", "LDA single point with optical matrix elements, in VASP, 6 runs (206 to 212 atoms): 850 to 2,254 s each on 32 vCPUs (AMD EPYC, Intel Xeon)."]}